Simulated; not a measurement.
{"formula": "Nb12O29", "space_group": "C2/m", "property": "a calculation that gave no result", "of": {"calculation": "the analysis of the shells"}, "method": {"name": "the analysis of the shells, for the crystal as relaxed in r²SCAN", "program": "dft"}, "notes": ["The remaining notes are on the crystal's structure and ground state.", "Without a U, r²SCAN can turn an insulating oxide or halide with moments into a metal.", "r²SCAN can give a metal moments that are too large, or that the real one lacks, and can choose the wrong order."], "structure": {"cell": {"a": 20.845, "b": 3.812, "c": 15.786, "beta": 113.11}, "sites": [["Nb", "4i", 0.0386, 0, 0.1305], ["Nb", "4i", 0.0669, 0, 0.6016], ["Nb", "4i", 0.1191, 0, 0.4032], ["Nb", "4i", 0.1447, 0, 0.871], ["Nb", "4i", 0.2228, 0, 0.1324], ["Nb", "4i", 0.3011, 0, 0.4002], ["O", "2a", 0, 0, 0], ["O", "4i", 0.031, 0, 0.4384], ["O", "4i", 0.0567, 0, 0.8673], ["O", "4i", 0.0771, 0, 0.2831], ["O", "4i", 0.0993, 0, 0.7235], ["O", "4i", 0.1377, 0, 0.1385], ["O", "4i", 0.1659, 0, 0.5729], ["O", "4i", 0.1895, 0, 0.0014], ["O", "4i", 0.2185, 0, 0.4163], ["O", "4i", 0.249, 0, 0.8586], ["O", "4i", 0.2703, 0, 0.2776], ["O", "4i", 0.3336, 0, 0.1396], ["O", "4i", 0.3664, 0, 0.5563], ["O", "4i", 0.4131, 0, 0.413], ["O", "4i", 0.4547, 0, 0.8508]], "relaxed_in": "r²SCAN", "starting_structure": "a calculated one from the Materials Project"}, "ground_state": {"method": "r²SCAN", "program": "dft", "energy_above_hull_meV_per_atom": 0, "magnetic_order": "ferromagnetic"}, "notes_on_the_results": {"notes": ["The DFT code has no result, since this run didn't finish.", "The remaining notes are on the crystal's structure and ground state.", "The ground state's Fermi level lies about 0.7 eV above a gap of about 2.2 eV, with 2 electrons between them for every 41 atoms."]}, "run_times": {"this_calculation": ["r²SCAN single point with density of states (41 atoms, 10×10×10 k-mesh, 18×18×18 k-mesh for the density of states, spin-polarised): 69 min on 32 vCPUs (Intel Xeon).", "r²SCAN single point with density of states, out of memory (41 atoms, 15×15×15 k-mesh, 18×18×18 k-mesh for the density of states, spin-polarised): 30 s on 16 vCPUs (AMD EPYC).", "Together these used 37 vCPU-hours."]}}